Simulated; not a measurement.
{"formula": "NaAl11O17", "space_group": "R3m", "property": "orbital make-up of the electronic states", "method": {"name": "r²SCAN, with Löwdin's projections of the states", "program": "our DFT code", "known_error": "In our tests on 61 crystals, our DFT code and VASP agreed within 0.05 eV on a centre and 1 point on a share nine times in ten, but another choice of orbitals often changes a share by 10 to 60% of itself, and typically moves a centre by 0.1 eV, or by 0.3 for an early metal's d and 0.7 for a metal's p."}, "notes": ["Our DFT code projects the states on free atoms' orbitals, made orthogonal by Löwdin's method, and our own script averages over energy, so counts and shares are approximate.", "A shell's centre is the mean energy of the middle 80% of its filled states, over all its element's atoms, and its marks are the means around their 10% and 90% points. Its count includes its share of the bonds, so a formally empty shell has one too.", "What a shell has below the lowest energy that is counted, as in the 2s bands of N, O and F, is left out, so its count can be short.", "Energies are from the valence-band top, and states are counted down to −12 eV. A shell may have gaps between its marks, so its centre is a mean and needn't be a level. Weight in a distant band can pull a mark far out, and the centre too.", "The shares of the highest filled and the lowest empty state are means over any states that are degenerate with them. Those within 0.3 eV can differ, since a flatter band nearby can outweigh that state.", "The remaining notes are on the crystal's structure and ground state.", "The gap in r²SCAN is typically 20 to 30% too narrow, by our tests."], "caution": "Some of these results are doubtful; see the notes after them.", "values": {"filled_shells": {"Al 3p": {"electrons_per_atom": 0.7, "centre_eV": -3.87, "lower_mark_eV": -5.9, "upper_mark_eV": -1.7}, "O 2p": {"electrons_per_atom": 5.2, "centre_eV": -2.76, "lower_mark_eV": -5.7, "upper_mark_eV": -0.7}}, "shares_within_0.3_eV_of_the_valence_band_top_percent": {"O 2p": 96, "Al 3p": 2, "the rest": 2}, "shares_within_0.3_eV_of_the_conduction_band_bottom_percent": {"Al 3p": 5, "O 2p": 3, "the rest": 92}, "shares_of_the_highest_filled_state_percent": {"O 2p": 97, "Al 3p": 1, "the rest": 2}, "shares_of_the_lowest_empty_state_percent": {"Al 3p": 2, "O 2p": 1, "the rest": 98}}, "structure": {"cell": {"a": 5.597, "c": 33.875}, "sites": [["Na", "3a", 0, 0, -0.0001], ["Al", "3a", 0, 0, 0.1754], ["Al", "3a", 0, 0, 0.2746], ["Al", "3a", 0, 0, 0.3743], ["Al", "3a", 0, 0, 0.475], ["Al", "3a", 0, 0, 0.8249], ["Al", "9b", 0.1653, 0.8347, 0.5627], ["Al", "9b", 0.1672, 0.8328, 0.754], ["O", "3a", 0, 0, 0.1215], ["O", "3a", 0, 0, 0.3246], ["O", "3a", 0, 0, 0.528], ["O", "3a", 0, 0, 0.7306], ["O", "3a", 0, 0, 0.9203], ["O", "9b", 0.156, 0.844, 0.8579], ["O", "9b", 0.1629, 0.8371, 0.0607], ["O", "9b", 0.1677, 0.8323, 0.2541], ["O", "9b", 0.1761, 0.8239, 0.458]], "relaxed_in": "r²SCAN", "starting_structure": "a calculated one from the Materials Project"}, "ground_state": {"method": "r²SCAN", "program": "our DFT code", "energy_above_hull_meV_per_atom": 17, "magnetic_order": "none"}, "notes_on_the_results": {"notes": ["The rest of the states lies in shells that aren't named, such as most elements' outer s, or in no orbital, as between the atoms. At the conduction-band bottom it is so large that the named shells are a poor description. Most metals' empty p shells aren't projected on, so their neighbours' counts and shares take in part of that weight."]}, "run_times": {"this_property": ["Our DFT code, r²SCAN single point with density of states (29 atoms, 6×6×6 k-mesh, 12×12×12 k-mesh for the density of states): 99 s on 16 vCPUs (Intel Xeon)."]}}